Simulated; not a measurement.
{"formula": "Rb3Np2PuTe6", "space_group": "P-31m", "property": "magnetic ordering temperature, exchange couplings and magnons", "method": {"name": "r²SCAN+rVV10 fit to collinear orders' energies, with a classical Monte Carlo", "program": "The DFT code and UppASD 6.0.2", "known_error": "Our tests had too few crystals with such spins to give its error."}, "notes": ["These values belong to the calculated collinear order, which may well not be the real one, and another order would have others.", "Because of the f moments of Np and Pu, none of the figures below is given as a value.", "The couplings are from the energies of collinear orders, with the relaxed crystal held. 14 runs were made, in cells of up to 24 atoms, of which 2 are left out, for moments that changed their sizes or directions. The k-meshes have 24 to 64 points. The order's distortion, which is averaged out of the structure, is left out of these runs too. It lowers the calculated order, so the model can understate that order's stability and its ordering temperature.", "The Curie–Weiss temperature is much rougher than an ordering temperature, and can have the wrong sign where couplings compete.", "The remaining notes are on the crystal's structure and ground state.", "A partly filled 5f shell has several states in r²SCAN, and a calculation can end in one that is up to 0.1 eV per atom above the lowest, with another gap and another ranking of the magnetic orders.", "The ground state's moments on neptunium and plutonium are the spins alone, without the orbital moments that spin–orbit coupling brings. The real moments on neptunium and plutonium, and their order, may be quite different, or they may vanish.", "With moments on an open 5f shell, the gap in r²SCAN+rVV10 was typically one to two thirds of HSE06's in our tests, both without spin–orbit coupling, which may narrow them.", "r²SCAN+rVV10 can choose the wrong magnetic order, or give one to a crystal that really has none."], "caution": "Some of these results are doubtful; see the notes after them.", "structure": {"cell": {"a": 7.923, "c": 8.655}, "sites": [["Rb", "1a", 0, 0, 0], ["Rb", "2c", "1/3", "2/3", 0], ["Np", "2d", "1/3", "2/3", 0.5], ["Pu", "1b", 0, 0, 0.5], ["Te", "6k", 0.3326, 0, 0.2961]], "relaxed_in": "r²SCAN+rVV10", "starting_structure": "a calculated one from the Alexandria database"}, "values": {"neel_temperature_K": null}, "ground_state": {"method": "r²SCAN+rVV10", "program": "dft", "energy_above_hull_meV_per_atom": 31, "magnetic_order": "antiferromagnetic"}, "notes_on_the_results": {"notes": ["They are fitted to E = −Σ J e·e over pairs of unit vectors, so a positive J favours parallel spins. There are 7 couplings, out to 9.1 Å, which take in those of longer bonds. The fit has no separate term for one bond within that reach, at 9.15 Å, so its coupling is either missing or taken in by others. The fit misses the energies by 0.02 meV per spin, where those energies span 380 meV per spin. The spins are Np 4.0 and Pu 5.0 μB, by the orders' net moments. Spin–orbit coupling is left out, and the functional describes the f moments of Np and Pu badly, so what follows may be far from the truth. One of the orders lies 9.6 meV per spin below the calculated order.", "The chief couplings in meV, each with the first atom's number of such neighbours and how their spins lie: Np–Np +51.9 (3 at 4.57 Å, 67% opposed), −1.5 (6 at 7.92 Å, 67% opposed), −165.3 (2 at 8.66 Å, parallel), +17.3 (3 at 9.15 Å, parallel); Np–Pu +9.4 (3 at 4.57 Å, 33% opposed); Pu–Pu −51.1 (6 at 7.92 Å, 67% opposed), +330.6 (2 at 8.66 Å, parallel).", "All of one atom's couplings add up to: Np −318, Pu +782 meV. In such a sum each counts as positive where it favours this order. In the model, parallel spins lie 9.6 meV per spin below this order, with the structure held.", "Cooled in UppASD, the model ends in a spiral or canted state, 290 meV per spin below this order. That gain is 92.2% of the cooled state's energy. In that state the Np–Np pairs at 4.57 Å that are opposed in this order have a mean cosine of +1.00, and the Np–Np pairs at 8.66 Å that are parallel in this order have a mean cosine of −1.00.", "In a classical Monte Carlo (UppASD) the cooled state orders at 1360 K, against 3150 K in mean field. That state isn't the collinear order that was calculated. The order's stiffness depends on distant couplings, which stand in for all longer ones, so the Monte Carlo's figure is rough. The Curie–Weiss temperature is +468 K for these classical spins.", "With the same couplings, quantum spins that all had one S would have mean-field and Curie–Weiss temperatures (S + 1)/S times as large as these classical ones. But the model's moments differ in size, and if the real spins do too, no such factor holds.", "The remaining notes are on the crystal's structure and ground state.", "In its magnetic order, a distortion strains the crystal by up to 0.6% and shifts atoms by up to 0.01 Å, which is averaged out in the structure that is given.", "The ground state's band edges weren't searched for again with spin–orbit coupling, so its gap with that may be too wide."]}, "run_times": {"this_property": ["r²SCAN+rVV10 single point, 12 runs (24 atoms, spin-polarised): from 1.7 min (32 k-points) to 26 min (24 k-points) on 16 vCPUs (Intel Xeon), summing to 2.6 h.", "r²SCAN+rVV10 single point, 2 runs (12 atoms, 4×4×4 k-mesh, spin-polarised): 3.4 to 3.6 min each on 4 vCPUs (Intel Xeon).", "UppASD, classical Heisenberg Monte Carlo temperature scan with the model's ground state (6 spins and 48 couplings per cell, supercells of some thousands of spins): 22 s on 16 vCPUs (Intel Xeon).", "Together these used 42 vCPU-hours."]}}